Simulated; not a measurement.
{"step": "CCHC(O)O* → CCHCO* + O*", "face": "Pt(111)", "about": "Part of a network of reactions for the thermal atomic layer deposition of Pt on itself. The slab was cut from the crystal at rev-vdW-DF2's lattice (a = 3.954 Å), and is 6.8 Å thick, with its lowest 50% of atoms held. In rev-vdW-DF2's tests of this slab with Cl, CO and an adatom, a finer k-mesh than the energies' moved an energy of adsorption by up to 0.02 eV (1.5%), a wider cell (where the site was the same) by 0.03 eV (1.7%), and more held layers by 0.04 eV (2.7%), where the percentages are of those energies' mean size.", "method": "Plane-wave PAW DFT in our DFT code. rev-vdW-DF2 made the structures and vibrations, from starts that learned potentials proposed, and r²SCAN+rVV10, optB88-vdW and RPBE are single points on those structures. optB88-vdW is close kin to rev-vdW-DF2, so their agreement shows little, and RPBE has no dispersion, so it binds large fragments too weakly. A star marks what is adsorbed. Each fragment is alone in its cell on a clean face, where a film that grows is crowded and rough. Energies are electronic, with no zero-point energy unless they say so. The slab is Pt76, with its lowest 38 atoms held, in a cell of 1.29 nm² by 25 Å, with a dipole correction. Its k-mesh is 2×2 shifted for structures and 3×3 shifted for energies, which are extrapolated from a Gaussian smearing of 0.2 eV. Each energy had a search for lower electronic states. rev-vdW-DF2's also tested for a magnet, and the other methods have spin only where it found one. Wavenumbers are with the slab held still, so by the reduced mass the stretch of a bond to one of its atoms is too low, by up to about half where that atom is much the lighter. Reactants and products are each at their lowest found, and apart, from runs that aren't among those timed here. Atoms count as bonded within 1.22 times the sum of their covalent radii plus 0.1 Å, and hollows of different stacking aren't told apart.", "search": "The learned potential PET-MAD began 18 scans and 40 guesses with the bonds half made, and refined the lowest, which it also tried at 24 other places. Another learned potential climbed from 32 copies of the lowest tops. DFT tried 3 of the lowest paths, and a lower one may exist. Moves between sites and conformers are taken to be faster than the step. One calculator jumped between all these structures, which is the likely cause of any warning on its trajectory's energy.", "known_errors": ["Against 15 barriers of small molecules on Ru, Rh, Ir and NiAl, derived from measurements (three are those of functionals that match molecular beams, one of them RPBE), the mean absolute error was 0.41 eV (46% of the mean size) in rev-vdW-DF2, 0.50 (55%) in r²SCAN+rVV10, 0.35 (39%) in optB88-vdW and 0.16 (18%) in RPBE. On average rev-vdW-DF2 put the 7 from the gas 0.56 eV (77%) too low, the 5 splittings on the surface 0.29 eV (31%) too low and the 3 recombinations 0.28 eV (22%) too high. In rev-vdW-DF2, 29 differences between them of over 0.2 eV (0.87 on average) were 58% off, and 86% had the right sign. So rev-vdW-DF2 missed our pass mark (0.2 eV and 25%, with differences under 50% off and 85% right in sign). RPBE met it. Trends between faces are barely tested. No measured case had a halogen, a precursor or a large ligand, or was on Mo or a silicide.", "A random 162 steps were searched again on PET-MAD alone, about three times as hard and from another seed. In rev-vdW-DF2 its top was over 0.1 eV lower (about 14% of a typical barrier) in 24, and that much higher in 11. Only 10 of the lower ones were converged saddles that lead to the products, and those were at most 0.5 eV lower.", "As a test of the program alone, VASP made r²SCAN+rVV10 single points on the same structures for 1099 steps of smaller fragments without spin. Its barriers differed from our DFT code's by a mean 0.004 eV (0.6% of their mean size), and by at most 0.03."], "outcome": "The top is a saddle that was converged on DFT's forces, with a negative curvature along its mode. DFT relaxations from its two sides gave the structures before and after it. Those could stop at 0.05 eV/Å, so either may be a shelf and no true minimum.", "top_above_the_reactants_eV": {"rev-vdW-DF2": 1.28, "r²SCAN+rVV10": 1.23, "optB88-vdW": 1.34, "RPBE": 1.62, "range": "0.39 eV, 29% of their mean size (0.11 eV without RPBE)"}, "reaction_energy_eV": {"rev-vdW-DF2": 0.3, "r²SCAN+rVV10": 0.18, "optB88-vdW": 0.34, "RPBE": 0.54, "range": "0.36 eV, 106% of their mean size (0.16 eV without RPBE)", "signs": "agree"}, "rates": {"about": "By transition-state theory, at kT/h over the highest in free energy of the top and the two sides, with no tunnelling, diffusion or count of equivalent paths. Where two fragments meet, a constant is per site, and is to be multiplied by both coverages. The adsorbate's atoms vibrate harmonically on a rigid slab, with imaginary modes and those under 50 cm⁻¹ raised to that, which understates the entropy of what is loosely bound.", "°C": [200, 300, 400], "forward": {"rev-vdW-DF2_zero_point_change_to_the_top_eV": -0.07, "rev-vdW-DF2_prefactor_over_the_top_at_300_°C_per_s": "4.5e+12", "log10_rate_constant_per_s": {"rev-vdW-DF2": [-0.3, 2.0, 3.7], "r²SCAN+rVV10": [0.2, 2.4, 4.0], "optB88-vdW": [-1.0, 1.5, 3.2], "RPBE": [-4.0, -1.0, 1.1], "range": [4.2, 3.4, 2.9], "range_without_RPBE": [1.2, 0.9, 0.8]}}, "backward": {"rev-vdW-DF2_zero_point_change_to_the_top_eV": -0.02, "rev-vdW-DF2_prefactor_over_the_top_at_300_°C_per_s": "6.9e+12", "log10_rate_constant_per_s": {"rev-vdW-DF2": [2.6, 4.4, 5.7], "r²SCAN+rVV10": [1.8, 3.8, 5.2], "optB88-vdW": [2.3, 4.2, 5.5], "RPBE": [1.5, 3.5, 4.9], "range": [1.1, 0.9, 0.8], "range_without_RPBE": [0.8, 0.6, 0.5]}}}, "in_rev-vdW-DF2": {"apart": {"CCHC(O)O*": "C to 3 Pt; C to 1 Pt; O to 1 Pt", "CCHCO*": "C to 3 Pt; C to 1 Pt (×2)", "O*": "O to 3 Pt"}, "along_the_path": {"before": {"eV_against_the_top_on_the_structures_mesh": -1.29, "parting_C4–O6_Å": 1.32, "bonded": "C to 3 Pt; C to 1 Pt; O to 1 Pt"}, "top": {"eV_against_the_top_on_the_structures_mesh": 0.0, "parting_C4–O6_Å": 1.88, "bonded": "C to 3 Pt; C to 1 Pt (×2); O to 3 Pt"}, "after": {"eV_against_the_top_on_the_structures_mesh": -0.32, "parting_C4–O6_Å": 2.53, "bonded": "C to 3 Pt; C to 1 Pt (×2); O to 3 Pt"}}, "at_the_top": {"bonds_to_the_slab_Å": {"C1–Pt(s)": [1.96, 1.98, 2.11], "C2–Pt(s)": [2.17], "C4–Pt(s)": [2.35], "O6–Pt(s)": [2.08, 2.15, 2.17]}, "own_bonds_Å": {"C1–C2": 1.42, "C2–H3": 1.09, "C2–C4": 1.48, "C4–O5": 1.18}, "bader_charge_e": -0.78, "bader_charges_e": {"C1": -0.22, "C2": -0.01, "H3": 0.12, "C4": 1.12, "O5": -1.04, "O6": -0.74}, "work_function_eV": {"clean": 5.95, "with_it": 5.78}, "d_band_centre_of_the_bonded_atoms_when_clean_eV": -2.18, "largest_move_of_a_slab_atom_Å": 0.24, "wavenumbers_cm-1": "305i 127 136 272 308 313 360 414 453 503 525 691 809 902 1140 1296 1831 3057", "structure_Å": "C1 0.00 0.00 1.07; C2 -0.94 0.55 2.00; H3 -0.63 1.22 2.81; C4 -2.25 -0.11 2.24; O5 -2.99 -0.14 3.16; O6 -2.16 -1.69 1.23; Pt(s) 1.74 0.23 0.18; Pt(s) -1.09 1.47 0.04; Pt(s) -0.48 -1.60 0.01; Pt(s) -3.30 -0.24 0.14; Pt(s) -2.95 -3.30 0.01"}}, "run_times": ["a search for a fragment's poses with the learned potential PET-MAD (82 atoms): 1,009 s on 16 vCPUs (Intel Xeon).", "a search for a step's saddles with the learned potential PET-MAD (82 atoms): 1,099 s on 16 vCPUs (Intel Xeon).", "rev-vdW-DF2 search for a saddle and its ends in our DFT code, with the learned potential PET-MAD choosing the steps, 2 runs (82 atoms): 941 to 1,404 s each on 16 vCPUs (AMD EPYC, Intel Xeon).", "rev-vdW-DF2 relaxation of a slab in our DFT code (76 atoms): 85 s on 16 vCPUs (Intel Xeon).", "rev-vdW-DF2 single point on a slab in our DFT code, with a search for lower electronic states, 3 runs (76 to 82 atoms): 26 to 1,799 s each on 16 vCPUs (AMD EPYC, Intel Xeon).", "r²SCAN+rVV10 single point on a slab in our DFT code, with a search for lower electronic states, 2 runs (76 to 82 atoms): 201 to 253 s each on 16 vCPUs (AMD EPYC).", "optB88-vdW single point on a slab in our DFT code, with a search for lower electronic states, 2 runs (76 to 82 atoms): 102 to 106 s each on 16 vCPUs (AMD EPYC).", "RPBE single point on a slab in our DFT code, with a search for lower electronic states, 2 runs (76 to 82 atoms): 88 to 90 s each on 16 vCPUs (AMD EPYC, Intel Xeon).", "searches for saddles and their ends with a learned potential, and not DFT (82 atoms): 21 s on one shared H100.", "rev-vdW-DF2 force constants of an adsorbate by finite differences in our DFT code (82 atoms): 1,050 s on 16 vCPUs (AMD EPYC)."]}